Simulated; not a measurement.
{"series": "Binding of C₂H₈N₂, to give Zn(II) with n × ethylenediamine, at a net charge of +2", "what_changes": "the number of ligands, n", "about": "These values are gathered from the members' own records, and the series may have further members that aren't given here. A pair of members is compared in the methods that have both. The methods disagree on it if two put it in opposite orders, each by more than any stated margin, and it's otherwise too close to tell if one is within that margin. Signs are counted likewise. A percentage is null where the mean size is within the margin. Agreement between methods doesn't show that they're right.", "quantities": [{"quantity": "log₁₀ K of binding, with 12 outer waters", "methods_and_checks": ["Single points in def2-TZVPD and SMD water, with any CCSD(T) in a local approximation (DLPNO) and near its basis limit, on B3LYP-D4's structures and vibrations of the lowest forms that a learned potential proposed, at 25 °C. Any CCSD(T) has ωB97M-V's outer waters. All methods share their arrangements, which scatter by about 6 kJ/mol a solute, so small differences between members may be chance. Against 553 binding constants that were measured, or follow from measured constants, ωB97M-V's values with 12 outer waters were 2.5 powers of ten off on average (50% of their mean size), with a mean error of +1.8. The other methods' average misses were: PBE0-D3(BJ) 3.3, r²SCAN-D4 2.9, CCSD(T) 2.5 (on 131). Between like-charged cases that differ only in the ion or the ligand, the 2741 changes were off by 67% of their measured mean size, and 92% of the 1754 of a power of ten or more had the right sign. Within one oxidation state, the 2708 changes were off by 67% of their measured mean size, and 92% of the 1736 of a power of ten or more had the right sign. The check of ωB97M-V, whose marks were 2 powers of ten, 50% and 85%, was missed."], "members": [{"member": "n = 1", "note": "[Zn(H₂O)₆]²⁺ + C₂H₈N₂ ⇌ [Zn(C₂H₈N₂)(H₂O)₄]²⁺ + 2 H₂O. Its record lists a doubt.", "ωB97M-V": 10.7, "PBE0-D3(BJ)": 11.4, "r²SCAN-D4": 9.8, "CCSD(T)": 11.3}, {"member": "n = 2", "note": "[Zn(C₂H₈N₂)(H₂O)₄]²⁺ + C₂H₈N₂ ⇌ [Zn(C₂H₈N₂)₂(H₂O)₂]²⁺ + 2 H₂O. Its record lists a doubt.", "ωB97M-V": 7.6, "PBE0-D3(BJ)": 8.0, "r²SCAN-D4": 5.9, "CCSD(T)": 8.2}, {"member": "n = 3", "note": "[Zn(C₂H₈N₂)₂(H₂O)₂]²⁺ + C₂H₈N₂ ⇌ [Zn(C₂H₈N₂)₃]²⁺ + 2 H₂O. Its record lists a doubt.", "ωB97M-V": 3.3, "PBE0-D3(BJ)": 3.7, "r²SCAN-D4": 2.0}], "agreement": {"margin": 0.5, "all methods": {"on_each_member's_sign": {"agree": 3, "disagree": 0}, "on_each_pair's_order": {"agree": 3, "disagree": 0}}, "PBE0-D3(BJ) against ωB97M-V": {"on_each_member's_sign": {"agree": 3, "disagree": 0}, "on_each_pair's_order": {"agree": 3, "disagree": 0}, "mean_difference": 0.5, "mean_absolute_difference_as_percent_of_the_mean_size": 6.9, "mean_absolute_difference_in_changes_between_members_as_percent_of_their_mean_size": 4.1}, "r²SCAN-D4 against ωB97M-V": {"on_each_member's_sign": {"agree": 3, "disagree": 0}, "on_each_pair's_order": {"agree": 3, "disagree": 0}, "mean_difference": -1.3, "mean_absolute_difference_as_percent_of_the_mean_size": 18.1, "mean_absolute_difference_in_changes_between_members_as_percent_of_their_mean_size": 10.8}, "CCSD(T) against ωB97M-V": {"on_each_member's_sign": {"agree": 2, "disagree": 0}, "on_each_pair's_order": {"agree": 1, "disagree": 0}, "mean_difference": 0.6, "mean_absolute_difference_as_percent_of_the_mean_size": 6.6, "mean_absolute_difference_in_changes_between_members_as_percent_of_their_mean_size": 0.0}}}, {"quantity": "log₁₀ K of binding, with no outer waters", "methods_and_checks": ["Single points in def2-TZVPD and SMD water, with any CCSD(T) in a local approximation (DLPNO) and near its basis limit, on B3LYP-D4's structures and vibrations of the lowest forms that a learned potential proposed, at 25 °C. Each species' form was chosen by ωB97M-V, allowing for outer waters, and so needn't be its lowest without them, or in another method. Against 553 binding constants that were measured, or follow from measured constants, ωB97M-V's values with no outer waters were 9.3 powers of ten off on average (185% of their mean size), with a mean error of +9.3. The other methods' average misses were: PBE0-D3(BJ) 10.0, r²SCAN-D4 10.1, LC-ωPBE-D3(BJ) 10.4, CCSD(T) 9.1 (on 188). Between like-charged cases that differ only in the ion or the ligand, the 2741 changes were off by 121% of their measured mean size, and 93% of the 1754 of a power of ten or more had the right sign. Within one oxidation state, the 2708 changes were off by 120% of their measured mean size, and 93% of the 1736 of a power of ten or more had the right sign. The check of ωB97M-V, whose marks were 2 powers of ten, 50% and 85%, was missed."], "members": [{"member": "n = 1", "note": "[Zn(H₂O)₆]²⁺ + C₂H₈N₂ ⇌ [Zn(C₂H₈N₂)(H₂O)₄]²⁺ + 2 H₂O. Its record lists a doubt.", "ωB97M-V": 11.3, "PBE0-D3(BJ)": 12.4, "r²SCAN-D4": 11.1, "LC-ωPBE-D3(BJ)": 13.6, "CCSD(T)": 11.9}, {"member": "n = 2", "note": "[Zn(C₂H₈N₂)(H₂O)₄]²⁺ + C₂H₈N₂ ⇌ [Zn(C₂H₈N₂)₂(H₂O)₂]²⁺ + 2 H₂O. Its record lists a doubt.", "ωB97M-V": 9.8, "PBE0-D3(BJ)": 10.9, "r²SCAN-D4": 9.5, "LC-ωPBE-D3(BJ)": 12.2, "CCSD(T)": 10.4}, {"member": "n = 3", "note": "[Zn(C₂H₈N₂)₂(H₂O)₂]²⁺ + C₂H₈N₂ ⇌ [Zn(C₂H₈N₂)₃]²⁺ + 2 H₂O. Its record lists a doubt.", "ωB97M-V": 7.7, "PBE0-D3(BJ)": 8.6, "r²SCAN-D4": 7.4, "LC-ωPBE-D3(BJ)": 9.7}], "agreement": {"margin": 0.5, "all methods": {"on_each_member's_sign": {"agree": 3, "disagree": 0}, "on_each_pair's_order": {"agree": 3, "disagree": 0}}, "PBE0-D3(BJ) against ωB97M-V": {"on_each_member's_sign": {"agree": 3, "disagree": 0}, "on_each_pair's_order": {"agree": 3, "disagree": 0}, "mean_difference": 1.03, "mean_absolute_difference_as_percent_of_the_mean_size": 10.8, "mean_absolute_difference_in_changes_between_members_as_percent_of_their_mean_size": 5.6}, "r²SCAN-D4 against ωB97M-V": {"on_each_member's_sign": {"agree": 3, "disagree": 0}, "on_each_pair's_order": {"agree": 3, "disagree": 0}, "mean_difference": -0.267, "mean_absolute_difference_as_percent_of_the_mean_size": 2.8, "mean_absolute_difference_in_changes_between_members_as_percent_of_their_mean_size": 2.8}, "LC-ωPBE-D3(BJ) against ωB97M-V": {"on_each_member's_sign": {"agree": 3, "disagree": 0}, "on_each_pair's_order": {"agree": 3, "disagree": 0}, "mean_difference": 2.23, "mean_absolute_difference_as_percent_of_the_mean_size": 23.3, "mean_absolute_difference_in_changes_between_members_as_percent_of_their_mean_size": 11.1}, "CCSD(T) against ωB97M-V": {"on_each_member's_sign": {"agree": 2, "disagree": 0}, "on_each_pair's_order": {"agree": 1, "disagree": 0}, "mean_difference": 0.6, "mean_absolute_difference_as_percent_of_the_mean_size": 5.7, "mean_absolute_difference_in_changes_between_members_as_percent_of_their_mean_size": 0.0}}}, {"quantity": "the product's shortest bond from the centre to that ligand, in Å", "methods_and_checks": ["B3LYP-D4 in C-PCM water, with no outer waters. Each species' form was chosen by ωB97M-V, allowing for outer waters, and so needn't be its lowest without them, or in another method."], "members": [{"member": "n = 1", "note": "In [Zn(C₂H₈N₂)(H₂O)₄]²⁺.", "B3LYP-D4": 2.125}, {"member": "n = 2", "note": "In [Zn(C₂H₈N₂)₂(H₂O)₂]²⁺.", "B3LYP-D4": 2.137}, {"member": "n = 3", "note": "In [Zn(C₂H₈N₂)₃]²⁺.", "B3LYP-D4": 2.21}]}]}